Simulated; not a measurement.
{"formula": "KMn2Cl6", "space_group": "C2/m", "property": "magnetic ground state among collinear orders", "method": {"name": "r²SCAN+U+rVV10 (U = 1.7 eV on Mn)", "program": "dft", "known_error": "On oxides and halides with a U in our tests, it told rightly whether a magnet has a net moment or is an antiferromagnet in 158 of 184, missed measured ordered moments by 0.3 μB on average, and gave an order to 10 of 11 that really have none. Its competing phases and elements may have used any of our builds. Put on one zero, their energies agreed within 0.13 meV per atom in nine of ten, but about one magnetic run in fifty ended in another state."}, "notes": ["The moments are spins alone, and a site's is that within a sphere whose radius is about 0.4 of its atom's shortest bond.", "A label such as Cl1 counts that element's sites, in the structure's order.", "In our tests on five chlorides and bromides, the gap in r²SCAN with a U was up to 1.5 eV too narrow."], "caution": "Some of these results are doubtful; see the notes after them.", "structure": {"cell": {"a": 6.601, "b": 10.776, "c": 6.721, "beta": 92.99}, "sites": [["K", "2a", 0, 0, 0], ["Mn", "4h", 0, 0.3277, 0.5], ["Cl", "4i", 0.374, 0, 0.294], ["Cl", "8j", 0.1854, 0.186, 0.7123]], "relaxed_in": "r²SCAN+U+rVV10 (U = 1.7 eV on Mn)", "starting_structure": "a calculated one from the Alexandria database"}, "values": {"magnetic_order": "ferromagnetic", "kind_of_order_is_decided_in_this_method": false, "net_moment_μB_per_formula_unit": 9.0, "magnetisation_T": 0.44, "site_moments_μB": {"Mn": 4.17, "Cl1": -0.05}, "list_of_orders_from_another_structure_or_filling": [{"order": "parallel spins", "energy_meV_per_magnetic_atom": 0}, {"order": "spins opposed in none of the Mn–Mn pairs at 3.70 Å, all at 6.67 Å and none at 7.41 Å", "energy_meV_per_magnetic_atom": 0.2}, {"order": "spins opposed in 1/3 of the Mn–Mn pairs at 3.70 Å, none at 6.67 Å and all at 7.41 Å", "energy_meV_per_magnetic_atom": 31}, {"order": "spins opposed in 1/3 of the Mn–Mn pairs at 3.70 Å, all at 6.67 Å and all at 7.41 Å", "energy_meV_per_magnetic_atom": 31}, {"order": "spins opposed in all of the Mn–Mn pairs at 3.70 Å, none at 6.67 Å and all at 7.41 Å", "energy_meV_per_magnetic_atom": 88}]}, "ground_state": {"method": "r²SCAN+U+rVV10", "program": "dft", "energy_above_hull_meV_per_atom": 32}, "notes_on_the_results": {"notes": ["By their coarse meshes of k-points, the list's energies can be several meV off.", "The runs in the list of orders had another structure, spin state or filling of the orbitals than the ground state, so their energies don't measure the coupling of its spins.", "The crystal's relaxation began in space group P-31m with 9 atoms in the primitive cell, and didn't keep that symmetry.", "The magnetic order is undecided, since an order that lay near or below parallel spins in rougher runs has no final run on this structure. The values are for the lowest that has one.", "This is the lowest state found from 13 collinear starts. The list's distances and energies, per Mn, are from rougher runs with fewer k-points, on the structure to which parallel spins first relaxed. With the two compared states relaxed and with the full k-points, the best other state (spins opposed in 2/3 of the pairs at 3.70 Å, all at 6.67 Å and none at 7.41 Å) lies 5.2 meV per Mn higher. The list leaves out further states, from +33 up.", "Parallel spins gain 30 meV per Mn on leaving the crystal's symmetry, under which the electrons share a degenerate level's orbitals equally. That comes from filling some of those orbitals rather than others, together with the distortion, and mostly from the filling if the atoms hardly move.", "Another order, which lay 0.2 meV per Mn above parallel spins in the rougher runs, has no final run on this state's structure. So their lead may be smaller.", "The electrons with a U may settle in several states, and this is the lowest that a search found in this cell."]}}